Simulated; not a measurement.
{"formula": "Cs4SrMg3F12", "space_group": "R-3m", "property": "relaxed structure and formation energy", "method": {"name": "r²SCAN", "program": "dft", "known_error": "On oxides and halides in our tests, it missed measured formation enthalpies by 0.07 eV per atom and volumes by 1% on average. Its competing phases and elements may have used any of our builds. Put on one zero, their energies agreed within 0.13 meV per atom in nine of ten, but about one magnetic run in fifty ended in another state."}, "notes": ["A learned potential took the relaxation's first steps, and DFT finished it. No distortion of lower symmetry was looked for, except any that an order of spins or orbitals brings, so the crystal may be unstable against one.", "The hull is built from a list of measured and predicted phases of these elements, in the same method. Most of those were relaxed by a learned potential and then loosely by DFT, which in a few left the potential's cell as it was.", "A label such as Cs1 counts that element's sites, in the structure's order.", "The formation energy is relative to bcc Cs, fcc Sr (ferromagnetic in r²SCAN, unlike the real metal; the moments lower that metal by about 8 meV per Sr atom), hcp Mg and F₂ molecules.", "Our list of phases has no other structure of this formula, so none was compared.", "The gap of a halide in r²SCAN is typically 25 to 35% too narrow, by our tests."], "values": {"formation_energy_eV_per_atom": -3.565, "energy_above_hull_meV_per_atom": 0, "cohesive_energy_eV_per_atom": 4.58, "band_gap_eV": 7.72, "gap_is_direct": true, "least_direct_gap_eV": 7.72, "density_g_per_cm3": 4.35, "volume_Å3_per_atom": 17.55, "magnetic_order": "none", "dimensions_of_bonding": 3, "is_polar": false, "nearest_neighbours_Å": {"Mg–F": 1.95, "Sr–F": 2.4, "Cs–F": 3.09}, "neighbours": {"Cs1 and Cs2": "12 F at 3.09 to 3.36 Å", "Sr": "6 F at 2.40 Å [SrF₆ octahedron]", "Mg1 and Mg2": "6 F at 1.95 to 2.06 Å [MgF₆ octahedron, angles 78 to 98°]", "F1": "2 Mg at 1.98 and 2.06 Å (84° apart) and 4 Cs (1 at 3.09, 1 at 3.18 and 2 at 3.19 Å)", "F2": "1 Mg at 1.95 Å, 1 Sr at 2.40 Å and 4 Cs (2 at 3.17, 1 at 3.32 and 1 at 3.36 Å)"}, "shortest_distances_of_other_pairs_Å": {"Mg–Mg": 2.71, "Cs–Mg": 3.74, "Cs–Sr": 3.97}, "lowest_mixture_of_other_formulas": [{"formula": "Cs4Mg3F10", "space_group": "Cmce", "share_of_atoms": 0.85, "formation_energy_eV_per_atom": -3.444, "structure_is_from": "the Materials Project"}, {"formula": "SrF2", "space_group": "Fm-3m", "share_of_atoms": 0.15, "formation_energy_eV_per_atom": -4.24, "structure_is_from": "the Materials Project"}], "energy_above_that_mixture_meV_per_atom": -2}, "structure": {"cell": {"a": 6.321, "c": 30.443}, "sites": [["Cs", "6c", 0, 0, 0.1323], ["Cs", "6c", 0, 0, 0.2821], ["Sr", "3a", 0, 0, 0], ["Mg", "3b", 0, 0, 0.5], ["Mg", "6c", 0, 0, 0.4111], ["F", "18h", 0.1373, 0.8627, 0.4575], ["F", "18h", 0.1527, 0.8473, 0.6221]], "relaxed_in": "r²SCAN", "before_relaxation": {"source": "a guess, made by putting other elements into another crystal's structure, and relaxing or resizing it with learned potentials", "space_group": "R-3m", "cell": {"a": 6.325, "c": 30.388}, "sites": [["Cs", "6c", 0, 0, 0.1324], ["Cs", "6c", 0, 0, 0.2817], ["Sr", "3a", 0, 0, 0], ["Mg", "3b", 0, 0, 0.5], ["Mg", "6c", 0, 0, 0.4112], ["F", "18h", 0.1374, 0.8626, 0.4575], ["F", "18h", 0.153, 0.847, 0.6221]]}}, "notes_on_the_results": {"notes": ["Through its 6 F, Sr shares corners with 6 Mg. Through its 6 F, Mg1 shares faces with 2 Mg. Through its 6 F, Mg2 shares a face with 1 Mg, and corners with 3 Sr. That count leaves out Cs.", "The relaxed crystal is itself among the listed phases, one built by analogy with a form of Cs₄CaMg₃F₁₂.", "No moments survive from a start with parallel spins.", "The band gap is direct, at Γ."]}, "run_times": {"relaxation_and_ground_state": ["The learned potential PET-MAD, first guess at the structure, which DFT may not use (20 atoms): 25 s on 4 vCPUs (AMD EPYC).", "r²SCAN single point, 2 runs (20 atoms): 16 s (108 k-points) and 21 s (32 k-points, spin-polarised) on 4 vCPUs (Intel Xeon).", "r²SCAN relaxation (20 atoms, 32 k-points, 3 steps): 18 s on 4 vCPUs (Intel Xeon).", "r²SCAN single point with band energies (20 atoms, 32 k-points, bands at 39 k-points): 6 s on 16 vCPUs (AMD EPYC).", "r²SCAN single point with band energies (20 atoms, 32 k-points, bands at 3 k-points): 13 s on 4 vCPUs (Intel Xeon).", "Together these used 7.8 vCPU-minutes."]}}